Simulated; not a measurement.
{"formula": "SrMoF7", "space_group": "P2_1", "property": "lattice thermal conductivity", "of": {"temperature_K": 300}, "method": {"name": "the phonons' Boltzmann equation by relaxation times, with three-phonon and isotope scattering but none by spins, and wave-like tunnelling between branches, on forces from r²SCAN+U", "program": "The DFT code and phono3py 4.13, with our own scripts for the force constants", "known_error": "In our tests near 300 K, some in PBEsol, crystals that were too anharmonic for this method or had imaginary modes came out at 0.3 to 4 times the measured value."}, "notes": ["The crystal is taken as perfectly ordered, and any mixing of its elements on one kind of site, as in a solid solution, would usually lower the conductivity, and greatly if their masses differ widely.", "The forces are those of the ferromagnetic state that was calculated, at 0 K. Heat that the spins carry is left out, and so is their scattering of phonons. That scattering would lower the lattice's part, above all where the spins are disordered. In our test at 300 K, MnF₂, MnO and MnTe, and NiO and Fe₂O₃ with a U, came out at 0.7 to 1.4 times their measured conductivities, but Cr₂O₃ at 3.4 times.", "Wavevectors q are in the reciprocal axes of the conventional cell.", "The remaining notes are on the crystal's structure and ground state.", "The gap in r²SCAN+U may be too narrow, but a U on Mo or W can also open a gap in a crystal that is really a metal.", "r²SCAN+U can choose the wrong magnetic order, or give one to a crystal that really has none.", "A U can give moments to a compound with one d electron that really has none, as it does the metal SrVO₃, and VO₂, whose ions really pair.", "With a U, an order of the d orbitals can distort a crystal far more than it really does."], "caution": "Some of these results are doubtful; see the notes after them.", "values": {}, "structure": {"cell": {"a": 4.887, "b": 7.178, "c": 6.654, "beta": 95}, "sites": [["Sr", "2a", 0.0334, 0, 0.3129], ["Mo", "2a", 0.4624, 0.9955, 0.7795], ["F", "2a", 0.1708, 0.9812, 0.9515], ["F", "2a", 0.1949, 0.8224, 0.6368], ["F", "2a", 0.2004, 0.1807, 0.6486], ["F", "2a", 0.302, 0.2836, 0.198], ["F", "2a", 0.309, 0.7107, 0.2279], ["F", "2a", 0.364, 0.5101, 0.9441], ["F", "2a", 0.4324, 0.4987, 0.4982]], "relaxed_in": "r²SCAN+U (U = 2.7 eV on Mo)", "starting_structure": "a guess, made by putting other elements into another crystal's structure, and relaxing or resizing it with learned potentials"}, "ground_state": {"method": "r²SCAN+U", "program": "dft", "energy_above_hull_meV_per_atom": 0, "magnetic_order": "ferromagnetic", "kind_of_order_is_decided_in_this_method": false}, "notes_on_the_results": {"notes": ["Those differ slightly, which adds to the error of any difference between the runs, and can by itself fail a check.", "The conductivity isn't settled, since the fitted force constants give imaginary phonons, among them a long sound wave of 9i cm⁻¹ at q = (0, 1/12, 0) (in the Brillouin zone of P2_1), with 43% of its kinetic energy on F, 29% on Mo and 28% on Sr, which may be the fit's error or a real instability.", "With the imaginary modes simply left out, phono3py gives 0.81 W/(m K) at 300 K, as a mean over directions, with principal values from 0.76 to 0.86. That is by relaxation times and tunnelling, and without four-phonon scattering. It may be far off, and counts as no value. In our test in DFT, five real crystals with modes of up to 110i cm⁻¹ came out at 0.3 to 1.9 times their measured conductivities.", "A separate calculation of its harmonic spectrum, by frozen waves, found no imaginary mode at its own wavevectors.", "The remaining notes are on the crystal's structure and ground state.", "The crystal's relaxation began in space group P2_1/m with 18 atoms in the primitive cell, and didn't keep that symmetry.", "The magnetic order is undecided, since the lowest states are too close to rank with confidence."]}, "run_times": {"this_property": ["Drawing of randomly displaced supercells: 3 s on 4 vCPUs (Intel Xeon).", "r²SCAN+U single point, 145 runs (spin-polarised): from 18 s (54 atoms, 12 k-points) to 5.9 min (90 atoms, 12 k-points) on 16 vCPUs (AMD EPYC), summing to 3.2 h.", "r²SCAN+U single point (90 atoms, 6 k-points, spin-polarised): 27 min on 16 vCPUs (AMD EPYC).", "PBEsol+U single point, 4 runs (18 atoms, spin-polarised): from 7 s (24 k-points, light settings) to 17 s (40 k-points) on 4 vCPUs (AMD EPYC), summing to 47 s.", "PBEsol+U single point (18 atoms, 168 k-points, spin-polarised): 20 s on 16 vCPUs (AMD EPYC).", "PBEsol+U search for the lowest filling of the orbitals, 2 runs (18 atoms, 12 k-points, spin-polarised, light settings): 6 s to 2.9 min each on 4 vCPUs (AMD EPYC).", "PBEsol+U relaxation (18 atoms, 40 k-points, spin-polarised, 11 steps): 36 s on 16 vCPUs (AMD EPYC).", "PBEsol+U single point with band energies, 2 runs (18 atoms, 168 k-points, spin-polarised): 21 s (bands at 27 k-points) and 31 s (bands at 109 k-points) on 16 vCPUs (AMD EPYC).", "PBEsol+U DFPT permittivity and Born charges with their ground state (18 atoms, 72 k-points, further k-points of its own for the field's response, spin-polarised): 57 s on 16 vCPUs (AMD EPYC).", "phono3py, harmonic phonons, after a fit of force constants to given forces (18 atoms, 441 q-points): 6.0 min on 16 vCPUs (Intel Xeon).", "phono3py, phonon Boltzmann transport by relaxation times with three-phonon scattering, after a fit of force constants to given forces (18 atoms, 441 q-points): 8.2 min on 16 vCPUs (Intel Xeon).", "Together these used 64 vCPU-hours."]}}